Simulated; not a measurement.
{"formula": "Ti3C2Sb", "space_group": "P6_3/mmc", "property": "relaxed structure and formation energy", "method": {"name": "r²SCAN", "program": "dft", "known_error": "On alloys and other crystals with few anions or none in our tests, it missed measured formation enthalpies by 0.05 eV per atom and volumes by 1.5% on average. Its competing phases and elements may have used any of our builds. Put on one zero, their energies agreed within 0.13 meV per atom in nine of ten, but about one magnetic run in fifty ended in another state."}, "notes": ["A learned potential took the relaxation's first steps, and DFT finished it. No distortion of lower symmetry was looked for, except any that an order of spins or orbitals brings, so the crystal may be unstable against one.", "The values with spin–orbit coupling rest on a further run, with no atom moved. All the others leave it out.", "The hull is built from a list of measured and predicted phases of these elements, in the same method. Most of those were relaxed by a learned potential and then loosely by DFT, which in a few left the potential's cell as it was.", "In our tests the cohesive energies of 22 transition metals missed by 0.4 eV per atom on average, and a compound carries its elements' errors in proportion.", "The states at the Fermi level are averaged over about 0.1 eV.", "A label such as Ti1 counts that element's sites, in the structure's order.", "The formation energy is relative to ω-Ti (lower in r²SCAN than its usual form), graphite and rhombohedral Sb.", "Our list of phases has no other structure of this formula, so none was compared."], "structure": {"cell": {"a": 3.175, "c": 18.221}, "sites": [["Ti", "2a", 0, 0, 0], ["Ti", "4f", "1/3", "2/3", 0.1267], ["C", "4f", "1/3", "2/3", 0.5698], ["Sb", "2b", 0, 0, 0.25]], "relaxed_in": "r²SCAN", "before_relaxation": {"source": "a calculated one, made by putting other elements into a structure from the Materials Project or the Crystallography Open Database and relaxing it with the learned potential PET-OMat", "space_group": "P6_3/mmc", "cell": {"a": 3.196, "c": 18.19}, "sites": [["Ti", "2a", 0, 0, 0], ["Ti", "4f", "1/3", "2/3", 0.1259], ["C", "4f", "1/3", "2/3", 0.57], ["Sb", "2b", 0, 0, 0.25]]}}, "values": {"formation_energy_eV_per_atom": -0.852, "energy_above_hull_meV_per_atom": 0, "cohesive_energy_eV_per_atom": 6.16, "band_gap_eV": 0.0, "states_at_fermi_level_per_eV_per_atom": 0.4, "unenhanced_sommerfeld_coefficient_mJ_per_K2_per_mol_of_atoms": 0.94, "density_g_per_cm3": 6.04, "volume_Å3_per_atom": 13.25, "magnetic_order": "none", "formation_energy_with_spin_orbit_eV_per_atom": -0.852, "band_gap_with_spin_orbit_eV": 0.0, "states_at_fermi_level_with_spin_orbit_per_eV_per_atom": 0.4, "dimensions_of_bonding": 3, "is_polar": false, "nearest_neighbours_Å": {"Ti–C": 2.11, "Ti–Sb": 2.9}, "neighbours": {"Ti1": "6 C at 2.23 Å and 12 Ti (6 at 2.95 and 6 at 3.17 Å) [TiC₆ octahedron]", "Ti2": "3 C at 2.11 Å, 3 Sb at 2.90 Å and 9 Ti (3 at 2.95 and 6 at 3.17 Å)", "C": "6 Ti (3 at 2.11 and 3 at 2.23 Å) [CTi₆ octahedron, angles 86 to 98°]", "Sb": "6 Ti at 2.90 Å and 6 Sb at 3.17 Å [anticuboctahedron]"}, "lowest_mixture_of_other_formulas": [{"formula": "Ti6C5", "space_group": "C2/m", "share_of_atoms": 0.733, "formation_energy_eV_per_atom": -0.984, "structure_is_from": "Alexandria"}, {"formula": "TiSb2", "space_group": "I4/mcm", "share_of_atoms": 0.2, "formation_energy_eV_per_atom": -0.417, "structure_is_from": "the Materials Project"}, {"formula": "TiSb", "space_group": "P6_3/mmc", "share_of_atoms": 0.067, "formation_energy_eV_per_atom": -0.567, "structure_is_from": "the Materials Project"}], "energy_above_that_mixture_meV_per_atom": -9}, "notes_on_the_results": {"notes": ["Through its 6 C, Ti1 shares edges with 12 Ti, and corners with 6 Ti (Ti–C–Ti 175°). Through its 3 C, Ti2 shares edges with 3 Ti, and corners with 9 Ti (Ti–C–Ti 98 to 175°). That count leaves out Sb.", "The relaxed crystal is itself among the listed phases, one from OQMD.", "No lower state came from starting with parallel or opposed spins."]}, "run_times": {"relaxation_and_ground_state": ["The learned potential PET-MAD, first guess at the structure, which DFT may not use (12 atoms): 14 s on 4 vCPUs (AMD EPYC).", "r²SCAN single point, 10 runs (12 atoms): from 8 s (242 k-points, light settings) to 18 s (242 k-points, spin-polarised, light settings) on 4 vCPUs (AMD EPYC), summing to 2.2 min.", "r²SCAN single point, 2 runs (24 atoms, 144 k-points, spin-polarised, light settings): 13 to 17 s each on 16 vCPUs (AMD EPYC).", "r²SCAN relaxation, 2 runs (12 atoms): 10 s (288 k-points, 6 steps) and 10 s (768 k-points, 5 steps) on 16 vCPUs (AMD EPYC).", "r²SCAN single point with band energies (12 atoms, 432 k-points, bands at 153 k-points): 10 s on 16 vCPUs (AMD EPYC).", "r²SCAN single point with density of states (12 atoms, 162 k-points, 1,296-point k-mesh for the density of states): 19 s on 4 vCPUs (AMD EPYC).", "r²SCAN+SOC single point with density of states (12 atoms, 162 k-points, 1,296-point k-mesh for the density of states): 24 s on 16 vCPUs (AMD EPYC).", "Together these used 33 vCPU-minutes."]}}